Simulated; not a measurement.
{"material": "β-Al₁.₅In₀.₅O₃/β-Al₀.₅Ga₁.₅O₃ on β-Al₀.₇₅Ga₁.₂₅O₃(001)", "family": "junctions of β-Ga₂O₃'s alloys", "design": {"substrate": "beta-Al0.75Ga1.25O3", "face": "001", "first": "beta-Al1.5In0.5O3", "second": "beta-Al0.5Ga1.5O3"}, "junction": "β-Al₁.₅In₀.₅O₃/β-Al₀.₅Ga₁.₅O₃ on β-Al₀.₇₅Ga₁.₂₅O₃(001)", "structure": "β-gallia", "substrate": "β-Al₀.₇₅Ga₁.₂₅O₃", "face": "(001)", "method": {"program": "dft", "version": "0.2.0 for most permittivities and relaxations of superlattices", "settings": "PAW at 520 eV. Each layer is relaxed in r²SCAN as a strained bulk crystal. Its band edges are those of a dielectric-dependent hybrid, which is PBE0 with its share of exact exchange set once to the inverse of the layer's electronic permittivity in r²SCAN. r²SCAN adds the shifts from a finer k-mesh and from spin–orbit coupling. The potentials at the atoms of an r²SCAN superlattice line up the two layers, whose middles are held while the interfaces relax, and the barriers are the mean of its two interfaces'."}, "check_against_measurements": {"summary": "The barrier for electrons was compared with 10 measured junctions of β-(Al,Ga)₂O₃ on β-Ga₂O₃ (Bhuiyan et al., 2020, 2021 and 2023; Wakabayashi et al., 2018), each a valence offset from photoemission plus measured gaps, with up to 52% Al, which was rounded to eighths. Its mean error was 0.07 eV in a value and 0.12 eV in a change between two junctions, but nine of the ten come from one laboratory and are uncertain by 0.15 to 0.2 eV, and four are on (100), which isn't offered here since its calculated value depends by up to 0.2 eV on where the alloy's cell is cut. The barrier for holes, on which the type of alignment rests, failed its check, and the face's effect, alloys with In or more Al, other substrates and the gaps are unchecked.", "properties": {"barrier for electrons": {"bar": "met", "least_change_taken_as_resolved": "0.2 eV"}}, "failed": {"barrier for holes": "an error in a change of 0.133 eV, against a bar of 0.06 and 0.125 for predicting no change"}}, "warnings": "An alloy is one small ordered cell, the interfaces are undoped, and the atoms don't vibrate. Whether a layer could be grown, or would relax its strain, separate or take another structure, is untested.", "definitions": "The barrier for electrons is the second layer's conduction edge less the first's, and that for holes is the first's valence edge less the second's. Of the four methods, the last is the result, and the only one that the check against measurements speaks of. The substrate only sets the lattice in the plane. Strain is positive under tension, against a lattice that in an alloy is interpolated linearly between calculated ones.", "barriers_from_the_first_layer_into_the_second_eV": {"r²SCAN": {"electrons": -0.366, "holes": 0.058}, "HSE06": {"electrons": -0.266, "holes": 0.029}, "dielectric-dependent hybrid": {"electrons": -0.362, "holes": -0.174}, "that hybrid with spin–orbit coupling": {"electrons": -0.363, "holes": -0.175}}, "calculated_alignment": "straddling (type I)", "layers": [{"material": "β-Al₁.₅In₀.₅O₃", "is_an_ordered_model_of_an_alloy": true, "strains_along_the_cell_vectors_in_the_plane_percent": [-1.6, -1.45], "principal_strains_in_the_plane_percent": [-1.6, -1.45], "strain_along_the_growth_percent": 1.58, "mean_bonds_A": {"In–O": 2.127, "Al–O": 1.954, "Al–O in tetrahedra": 1.766}, "electronic_permittivity_r2scan": 3.21, "share_of_exact_exchange": 0.311, "orbitals_of_the_edges_r2scan": {"valence": {"O 2s": 0.005, "O 2p": 0.971, "Al 3p": 0.017}, "conduction": {"O 2s": 0.283, "O 2p": 0.098, "In 5s": 0.323, "In 5p": 0.022, "Al 3s": 0.265, "Al 3p": 0.009}}, "gap_eV": {"r²SCAN": 3.729, "HSE06": 4.789, "dielectric-dependent hybrid": 6.146, "that hybrid with spin–orbit coupling": 6.148}, "structure_before_relaxing_A": {"symbols": ["O", "O", "O", "O", "O", "O", "O", "O", "O", "O", "O", "O", "In", "Al", "In", "Al", "Al", "Al", "Al", "Al"], "cell": [[12.086, 0.0, 0.0], [0.0, 2.991, 0.0], [-1.312045, 0.0, 5.675857]], "positions": [[1.849865, 0.0, 0.624344], [7.892865, 1.4955, 0.624344], [5.657461, 0.0, 1.458695], [11.700461, 1.4955, 1.458695], [9.421759, 0.0, 2.48035], [3.378759, 1.4955, 2.48035], [1.352197, 0.0, 3.195508], [7.395197, 1.4955, 3.195508], [5.116495, 0.0, 4.217162], [-0.926505, 1.4955, 4.217162], [8.92409, 0.0, 5.051513], [2.88109, 1.4955, 5.051513], [7.564778, 0.0, 1.782219], [1.521778, 1.4955, 1.782219], [3.209177, 0.0, 3.893638], [9.252177, 1.4955, 3.893638], [10.729291, 0.0, 1.163551], [4.686291, 1.4955, 1.163551], [0.044665, 0.0, 4.512307], [6.087665, 1.4955, 4.512307]]}, "structure_after_relaxing_A": {"symbols": ["O", "O", "O", "O", "O", "O", "O", "O", "O", "O", "O", "O", "In", "Al", "In", "Al", "Al", "Al", "Al", "Al"], "cell": [[12.086, 0.0, 0.0], [0.0, 2.991, 0.0], [-1.255961, 0.0, 5.712567]], "positions": [[1.679433, 0.0, 0.562755], [7.986186, 1.4955, 0.528185], [5.477153, 0.0, 1.442318], [11.660991, 1.4955, 1.431364], [9.631151, 0.0, 2.598567], [3.258877, 1.4955, 2.265515], [1.198888, 0.0, 3.114], [7.571162, 1.4955, 3.447052], [5.352886, 0.0, 4.270249], [-0.830952, 1.4955, 4.281202], [9.150606, 0.0, 5.149811], [2.843853, 1.4955, 5.184382], [7.579218, 0.0, 1.894667], [1.389314, 1.4955, 1.700812], [3.25082, -0.0, 3.817899], [9.440725, 1.4955, 4.011754], [10.774812, 0.0, 1.185694], [4.594988, 1.4955, 1.118973], [0.055227, 0.0, 4.526872], [6.235051, 1.4955, 4.593594]]}}, {"material": "β-Al₀.₅Ga₁.₅O₃", "is_an_ordered_model_of_an_alloy": true, "strains_along_the_cell_vectors_in_the_plane_percent": [-0.46, -0.53], "principal_strains_in_the_plane_percent": [-0.53, -0.46], "strain_along_the_growth_percent": 0.25, "mean_bonds_A": {"Al–O": 1.936, "Ga–O": 1.985, "Ga–O in tetrahedra": 1.841}, "electronic_permittivity_r2scan": 3.55, "share_of_exact_exchange": 0.282, "orbitals_of_the_edges_r2scan": {"valence": {"O 2p": 0.984, "Ga 4p": 0.006, "Ga 3d": 0.006}, "conduction": {"O 2s": 0.308, "O 2p": 0.046, "Al 3s": 0.074, "Ga 4s": 0.558, "Ga 4p": 0.014}}, "gap_eV": {"r²SCAN": 3.421, "HSE06": 4.553, "dielectric-dependent hybrid": 5.61, "that hybrid with spin–orbit coupling": 5.611}, "structure_before_relaxing_A": {"symbols": ["O", "O", "O", "O", "O", "O", "O", "O", "O", "O", "O", "O", "Al", "Ga", "Al", "Ga", "Ga", "Ga", "Ga", "Ga"], "cell": [[12.086, 0.0, 0.0], [0.0, 2.991, 0.0], [-1.385157, 0.0, 5.609755]], "positions": [[1.841823, 0.0, 0.617073], [7.884823, 1.4955, 0.617073], [5.638671, 0.0, 1.441707], [11.681671, 1.4955, 1.441707], [9.389808, 0.0, 2.451463], [3.346808, 1.4955, 2.451463], [1.311034, 0.0, 3.158292], [7.354034, 1.4955, 3.158292], [5.062172, 0.0, 4.168048], [-0.980828, 1.4955, 4.168048], [8.85902, 0.0, 4.992682], [2.81602, 1.4955, 4.992682], [7.541821, 0.0, 1.761463], [1.498821, 1.4955, 1.761463], [3.159022, 0.0, 3.848292], [9.202022, 1.4955, 3.848292], [10.714303, 0.0, 1.15], [4.671303, 1.4955, 1.15], [-0.01346, 0.0, 4.459755], [6.02954, 1.4955, 4.459755]]}, "structure_after_relaxing_A": {"symbols": ["O", "O", "O", "O", "O", "O", "O", "O", "O", "O", "O", "O", "Al", "Ga", "Al", "Ga", "Ga", "Ga", "Ga", "Ga"], "cell": [[12.086, 0.0, 0.0], [0.0, 2.991, 0.0], [-1.394354, 0.0, 5.607039]], "positions": [[1.882539, 0.0, 0.622974], [7.840114, 1.4955, 0.650378], [5.682413, -0.0, 1.437517], [11.69132, 1.4955, 1.44327], [9.323348, 0.0, 2.415137], [3.377502, 1.4955, 2.496084], [1.368298, -0.0, 3.191903], [7.314145, 1.4955, 3.110955], [5.009233, 0.0, 4.169522], [-0.999674, 1.4955, 4.163769], [8.809107, 0.0, 4.984065], [2.851533, 1.4955, 4.956662], [7.500567, 0.0, 1.76191], [1.509179, 1.4955, 1.788379], [3.19108, 0.0, 3.845129], [9.182467, 1.4955, 3.81866], [10.677711, 0.0, 1.141803], [4.667216, 1.4955, 1.136328], [0.013935, 0.0, 4.465236], [6.02443, 1.4955, 4.470711]]}}], "superlattice": {"thicknesses_A": {"β-Al₀.₅Ga₁.₅O₃": 14.0, "β-Al₁.₅In₀.₅O₃": 14.3}, "atoms_held": [1, 4, 7, 10, 13, 16, 19, 21, 23, 25, 26, 28, 31, 34, 37, 39, 41, 44, 46, 48, 51, 53, 54, 56, 58, 60, 63, 66, 69, 72, 75, 78, 80, 82, 85, 88, 91, 93, 95, 98], "structure_before_relaxing_A": {"symbols": ["O", "O", "O", "O", "O", "O", "O", "O", "O", "O", "O", "O", "O", "O", "O", "O", "O", "O", "O", "O", "O", "O", "O", "O", "O", "O", "O", "O", "O", "O", "Al", "Al", "Al", "Ga", "Ga", "Ga", "Al", "Al", "Ga", "Ga", "Ga", "Ga", "Ga", "Ga", "Ga", "Ga", "Ga", "Ga", "Ga", "Ga", "O", "O", "O", "O", "O", "O", "O", "O", "O", "O", "O", "O", "O", "O", "O", "O", "O", "O", "O", "O", "O", "O", "O", "O", "O", "O", "O", "O", "O", "O", "In", "In", "Al", "Al", "In", "In", "In", "Al", "Al", "Al", "Al", "Al", "Al", "Al", "Al", "Al", "Al", "Al", "Al", "Al"], "cell": [[12.086, 0.0, 0.0], [0.0, 2.991, 0.0], [5.460212, 0.0, 28.299015]], "positions": [[1.882539, 0.0, 0.622974], [12.574185, 0.0, 6.230013], [11.179831, 0.0, 11.837052], [7.840114, 1.4955, 0.650378], [6.44576, 1.4955, 6.257417], [5.051406, 1.4955, 11.864456], [5.682413, 0.0, 1.437517], [4.288059, 0.0, 7.044556], [2.893705, 0.0, 12.651595], [11.69132, 1.4955, 1.44327], [10.296966, 1.4955, 7.050309], [8.902612, 1.4955, 12.657348], [9.323348, 0.0, 2.415137], [7.928994, 0.0, 8.022176], [6.53464, 0.0, 13.629215], [3.377502, 1.4955, 2.496084], [1.983148, 1.4955, 8.103123], [12.674794, 1.4955, 13.710162], [1.368298, 0.0, 3.191903], [12.059944, 0.0, 8.798942], [7.314145, 1.4955, 3.110955], [5.919791, 1.4955, 8.717994], [5.009233, 0.0, 4.169522], [3.614879, 0.0, 9.776561], [11.086326, 1.4955, 4.163769], [9.691972, 1.4955, 9.770808], [8.809107, 0.0, 4.984065], [7.414753, 0.0, 10.591104], [2.851533, 1.4955, 4.956662], [13.543179, 1.4955, 10.563701], [7.500567, 0.0, 1.76191], [6.106213, 0.0, 7.368949], [4.711859, 0.0, 12.975988], [1.509179, 1.4955, 1.788379], [12.200825, 1.4955, 7.395418], [10.806471, 1.4955, 13.002457], [3.19108, 0.0, 3.845129], [13.882726, 0.0, 9.452168], [9.182467, 1.4955, 3.81866], [7.788113, 1.4955, 9.425699], [10.677711, 0.0, 1.141803], [9.283357, 0.0, 6.748842], [7.889003, 0.0, 12.355881], [4.667216, 1.4955, 1.136328], [3.272862, 1.4955, 6.743367], [13.964508, 1.4955, 12.350406], [12.099935, 0.0, 4.465236], [10.705581, 0.0, 10.072275], [6.02443, 1.4955, 4.470711], [4.630076, 1.4955, 10.07775], [9.651568, 0.0, 17.436636], [8.395607, 0.0, 23.149203], [3.872321, 1.4955, 17.402066], [14.70236, 1.4955, 23.114633], [13.449288, 0.0, 18.316199], [12.193327, 0.0, 24.028766], [7.547126, 1.4955, 18.305245], [6.291165, 1.4955, 24.017812], [5.517286, 0.0, 19.472448], [16.347325, 0.0, 25.185015], [11.231012, 1.4955, 19.139396], [9.975051, 1.4955, 24.851963], [10.426984, 0.0, 14.275314], [9.171023, 0.0, 19.987881], [7.915062, 0.0, 25.700448], [4.713258, 1.4955, 14.608366], [15.543297, 1.4955, 20.320933], [14.287336, 1.4955, 26.0335], [14.580982, 0.0, 15.431563], [13.325021, 0.0, 21.14413], [12.06906, 0.0, 26.856697], [8.397144, 1.4955, 15.442516], [7.141183, 1.4955, 21.155083], [5.885222, 1.4955, 26.86765], [6.292702, 0.0, 16.311125], [5.036741, 0.0, 22.023692], [15.86678, 0.0, 27.736259], [12.071949, 1.4955, 16.345696], [10.815988, 1.4955, 22.058263], [9.560027, 1.4955, 27.77083], [15.551353, 0.0, 18.768548], [14.295392, 0.0, 24.481115], [9.361449, 1.4955, 18.574693], [8.105488, 1.4955, 24.28726], [12.478916, 0.0, 14.979213], [11.222955, 0.0, 20.69178], [9.966994, 0.0, 26.404347], [6.582821, 1.4955, 15.173068], [5.32686, 1.4955, 20.885635], [16.156899, 1.4955, 26.598202], [6.660947, 0.0, 18.059575], [5.404986, 0.0, 23.772142], [12.567123, 1.4955, 17.992854], [11.311162, 1.4955, 23.705421], [9.283323, 0.0, 15.688186], [8.027362, 0.0, 21.400753], [6.771401, 0.0, 27.11332], [3.377147, 1.4955, 15.754908], [14.207186, 1.4955, 21.467475], [12.951225, 1.4955, 27.180042]]}, "structure_after_relaxing_A": {"symbols": ["O", "O", "O", "O", "O", "O", "O", "O", "O", "O", "O", "O", "O", "O", "O", "O", "O", "O", "O", "O", "O", "O", "O", "O", "O", "O", "O", "O", "O", "O", "Al", "Al", "Al", "Ga", "Ga", "Ga", "Al", "Al", "Ga", "Ga", "Ga", "Ga", "Ga", "Ga", "Ga", "Ga", "Ga", "Ga", "Ga", "Ga", "O", "O", "O", "O", "O", "O", "O", "O", "O", "O", "O", "O", "O", "O", "O", "O", "O", "O", "O", "O", "O", "O", "O", "O", "O", "O", "O", "O", "O", "O", "In", "In", "Al", "Al", "In", "In", "In", "Al", "Al", "Al", "Al", "Al", "Al", "Al", "Al", "Al", "Al", "Al", "Al", "Al"], "cell": [[12.086, 0.0, 0.0], [0.0, 2.991, 0.0], [5.460212, 0.0, 28.299015]], "positions": [[1.773796, 0.0, 0.517404], [12.574185, 0.0, 6.230013], [11.118756, 0.0, 11.833686], [7.869472, 1.4955, 0.66541], [6.44576, 1.4955, 6.257417], [5.099016, 1.4955, 11.912497], [5.726796, 0.0, 1.445357], [4.288059, 0.0, 7.044556], [2.975071, 0.0, 12.722642], [11.671614, 1.4955, 1.493731], [10.296966, 1.4955, 7.050309], [8.842962, 1.4955, 12.59996], [9.338302, 0.0, 2.418382], [7.928994, 0.0, 8.022176], [6.601322, 0.0, 13.748246], [3.350937, 1.4955, 2.491962], [1.983148, 1.4955, 8.103123], [12.68051, 1.4955, 13.534667], [1.361624, 0.0, 3.172799], [12.059944, 0.0, 8.798942], [7.324783, 1.4955, 3.123339], [5.919791, 1.4955, 8.717994], [5.001999, 0.0, 4.149135], [3.614879, 0.0, 9.776561], [11.083228, 1.4955, 4.193658], [9.691972, 1.4955, 9.770808], [8.809107, 0.0, 4.984065], [7.378118, 0.0, 10.583095], [2.851533, 1.4955, 4.956662], [13.572162, 1.4955, 10.561512], [7.538284, 0.0, 1.792429], [6.106213, 0.0, 7.368949], [4.81463, 0.0, 13.066784], [1.496553, 1.4955, 1.713836], [12.200825, 1.4955, 7.395418], [10.713131, 1.4955, 12.981118], [3.159479, 0.0, 3.844747], [13.882726, 0.0, 9.452168], [9.199566, 1.4955, 3.826846], [7.788113, 1.4955, 9.425699], [10.693457, 0.0, 1.12821], [9.283357, 0.0, 6.748842], [7.838772, 0.0, 12.358371], [4.699241, 1.4955, 1.229063], [3.272862, 1.4955, 6.743367], [14.072718, 1.4955, 12.309119], [12.099935, 0.0, 4.465236], [10.695819, 0.0, 10.067815], [6.02443, 1.4955, 4.470711], [4.650877, 1.4955, 10.10507], [9.624408, 0.0, 17.435317], [8.395607, 0.0, 23.149203], [3.935481, 1.4955, 17.403221], [14.70236, 1.4955, 23.114633], [13.449288, 0.0, 18.316199], [12.186437, 0.0, 24.020162], [7.547126, 1.4955, 18.305245], [6.292709, 1.4955, 24.032489], [5.517286, 0.0, 19.472448], [16.339247, 0.0, 25.164438], [11.231012, 1.4955, 19.139396], [9.986305, 1.4955, 24.872474], [10.48454, 0.0, 14.384048], [9.171023, 0.0, 19.987881], [7.929329, 0.0, 25.700378], [4.68454, 1.4955, 14.439332], [15.543297, 1.4955, 20.320933], [14.269049, 1.4955, 26.033614], [14.646344, 0.0, 15.511032], [13.325021, 0.0, 21.14413], [12.105093, 0.0, 26.884331], [8.344828, 1.4955, 15.396171], [7.141183, 1.4955, 21.155083], [5.872519, 1.4955, 26.880813], [6.242274, 0.0, 16.293234], [5.036741, 0.0, 22.023692], [15.808219, 0.0, 27.636128], [12.060933, 1.4955, 16.380244], [10.815988, 1.4955, 22.058263], [9.568495, 1.4955, 27.808782], [15.551353, 0.0, 18.768548], [14.263456, 0.0, 24.483025], [9.361449, 1.4955, 18.574693], [8.120357, 1.4955, 24.294616], [12.575702, 0.0, 15.05904], [11.222955, 0.0, 20.69178], [9.995695, 0.0, 26.445483], [6.503046, 1.4955, 15.141466], [5.32686, 1.4955, 20.885635], [16.149451, 1.4955, 26.525083], [6.64549, 0.0, 18.052472], [5.404986, 0.0, 23.772142], [12.574962, 1.4955, 18.009099], [11.311162, 1.4955, 23.705421], [9.244555, 0.0, 15.701096], [8.027362, 0.0, 21.400753], [6.78179, 0.0, 27.090451], [3.461426, 1.4955, 15.728178], [14.207186, 1.4955, 21.467475], [12.973023, 1.4955, 27.259817]]}}, "run_times": ["r²SCAN relaxation of a strained layer in the DFT code (20 atoms): 25 s on 16 vCPUs (AMD EPYC).", "r²SCAN bands and permittivity of a strained layer in the DFT code (20 atoms): 446 s on 16 vCPUs (Intel Xeon).", "r²SCAN, HSE06, dielectric-dependent hybrid and spin–orbit levels of a strained layer in the DFT code (20 atoms): 54 s on 16 vCPUs (AMD EPYC).", "r²SCAN relaxation of a strained layer in the DFT code (20 atoms): 67 s on 16 vCPUs (AMD EPYC).", "r²SCAN bands and permittivity of a strained layer in the DFT code (20 atoms): 121 s on 16 vCPUs (AMD EPYC).", "r²SCAN, HSE06, dielectric-dependent hybrid and spin–orbit levels of a strained layer in the DFT code (20 atoms): 83 s on 16 vCPUs (AMD EPYC).", "r²SCAN relaxation of the superlattice (100 atoms): 65 s on 16 vCPUs (AMD EPYC)."]}